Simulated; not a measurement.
{"formula": "Ti2C", "space_group": "Fd-3m", "property": "surface energy and work function", "of": {"face": "(1 1 1)", "termination": "half a plane of C, with 4 Ti at 1.29 Å beneath it as cut"}, "method": {"name": "r²SCAN on a slab", "program": "dft", "known_error": "In our r²SCAN tests, work functions were 0.2 eV too low on average and up to 0.7 (37 faces of 16 crystals), and five elements' mean surface energies within 21% of measurement; compounds' are untested."}, "notes": ["The surface stress is rough: in our test on one face of a metal, it went from 0.8 to 1.9 N/m with the mesh and the thickness.", "The cut leaves half of one plane on each side, and a face that ends in a whole plane can have very different values.", "The cut breaks 37.3 Ti–Ti (3.05 to 3.20 Å) and 9.3 Ti–C (2.10 Å) bonds per nm², for the two new faces together.", "The slab is bare and stoichiometric. A learned potential (PET-OMat) chose its cut and starting positions, from which r²SCAN relaxed it. A reconstruction may have been missed, and no other thickness was tried."], "values": {"surface_energy_J_per_m2": 2.73, "work_function_eV": 4.76, "tensile_surface_stress_averaged_over_directions_N_per_m": 0.9, "outer_atoms_move_out_from_slab_middle_A": {"C": -0.2}}, "structure": {"origin_choice": 2, "cell": {"a": 8.621}, "sites": [["Ti", "32e", 0.2437, 0.2437, 0.2437], ["C", "16c", 0, 0, 0]], "relaxed_in": "r²SCAN", "starting_structure": "a calculated one from the Materials Project", "slab": {"atoms": 72, "thickness_A": 14.9, "surface_cell": {"a": 6.1, "b": 10.56, "gamma": 90.0}}}, "ground_state": {"method": "r²SCAN", "program": "dft", "energy_above_hull_meV_per_atom": 5, "magnetic_order": "none"}, "notes_on_the_results": {"notes": ["Another cut of this face gives 2.73 J/m², as the mean of its two sides."]}, "run_times": {"this_property": ["The learned potential PET-OMat, screening and relaxations of candidate slabs, 3 runs (at most 112 atoms): from 39 s (1 face) to 3.3 min (8 faces) on 16 vCPUs (Intel Xeon), summing to 5.9 min.", "r²SCAN relaxation in a fixed cell, 6 runs (cell with vacuum): from 68 s (36 atoms, 36 k-points, 5 steps) to 8.0 min (72 atoms, 24 k-points, 5 steps) on 16 vCPUs (AMD EPYC), summing to 28 min.", "r²SCAN single point, 7 runs: from 25 s (36 atoms, 81 k-points, cell with vacuum) to 2.9 min (48 atoms, 63 k-points, cell with vacuum) on 16 vCPUs, summing to 10 min.", "r²SCAN single point, 3 runs (12 atoms): from 35 s (1,134 k-points) to 2.5 min (1,386 k-points) on 4 vCPUs, summing to 4.5 min.", "Together these used 12 vCPU-hours.", "These runs were for 6 cuts of its faces together."]}}